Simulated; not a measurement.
{"formula": "BaCaCoO4", "space_group": "P2_1/m", "property": "infrared spectrum", "method": {"name": "r²SCAN+U (U = 2.3 eV on Co), from the harmonic vibrations at Γ and the Born charges, with those charges from Berry phases, and with the electronic permittivity in HSE06", "program": "dft", "known_error": "In our tests of r²SCAN on 200 measured infrared and Raman lines of 41 crystals, half of the frequencies were within 1.6% and nine in ten within 7%, soft ones worst, but no intensity was compared with a measurement; none of those tests was on a magnet."}, "notes": ["In our tests HSE06's electronic permittivity was 5% below the measured one in MnO, and 7 to 25% below PBEsol+U's in four oxides.", "By symmetry, the optical modes are 13Ag + 8Bg, seen in Raman spectra alone; and 7Au + 11Bu, seen in infrared spectra alone.", "Only a few kinds of bond are examined in naming a mode's motion, so it may also stretch others.", "The magnetic order has less symmetry than the atoms, and the modes are averaged over its domains, so any splitting that it causes is left out.", "The lines are at their harmonic, transverse frequencies, and a negative one is imaginary. Stability away from Γ wasn't calculated. Intensities are areas, averaged over directions and for a mole of the formula as it's written. A relative one has the largest as 100, and is null where symmetry forbids the line. Brackets give the direction of the field that is absorbed. Only the main shares of the kinetic energy are given.", "The remaining notes are on the crystal's structure and ground state.", "In our tests on oxides, the gap in r²SCAN with a U missed measured ones by 0.5 eV on average, and was about as often too wide as too narrow.", "r²SCAN+U can choose the wrong magnetic order, or give one to a crystal that really has none."], "caution": "Some of these results are doubtful; see the notes after them.", "structure": {"cell": {"a": 5.673, "b": 5.771, "c": 7.158, "beta": 108.22}, "sites": [["Ba", "2e", 0.2196, 0.25, 0.4317], ["Ca", "2e", 0.3014, 0.25, 0.9589], ["Co", "2e", 0.7483, 0.25, 0.8246], ["O", "2e", 0.9388, 0.25, 0.6661], ["O", "2e", 0.9458, 0.25, 0.0687], ["O", "4f", 0.4675, 0.5115, 0.219]], "relaxed_in": "r²SCAN+U (U = 2.3 eV on Co)", "starting_structure": "a calculated one from the Alexandria database"}, "values": {"infrared_active_lines": 18, "strongest_line_cm-1": null, "as_calculated_for_the_unstable_structure": {"strongest_line_cm-1": 650, "its_intensity_km_per_mol": 674, "total_intensity_km_per_mol": 3492, "highest_polar_longitudinal_frequency_cm-1": 782, "lines": [{"frequency_cm-1": -41, "symmetry": "Au (∥ b)", "relative_intensity": 15, "raman_active": false, "kinetic_energy": "O 64%, Ca 34%"}, {"frequency_cm-1": 78, "symmetry": "Au (∥ b)", "relative_intensity": 16, "raman_active": false, "kinetic_energy": "Ba 50%, O 32%"}, {"frequency_cm-1": 82, "symmetry": "Ag", "relative_intensity": null, "raman_active": true, "kinetic_energy": "Ba 89%"}, {"frequency_cm-1": 83, "symmetry": "Bg", "relative_intensity": null, "raman_active": true, "kinetic_energy": "Ba 85%"}, {"frequency_cm-1": 92, "symmetry": "Bu (⊥ b)", "relative_intensity": 8, "raman_active": false, "kinetic_energy": "Ba 53%, Ca 16%, O 16%"}, {"frequency_cm-1": 102, "symmetry": "Ag", "relative_intensity": null, "raman_active": true, "kinetic_energy": "Ba 87%"}, {"frequency_cm-1": 110, "symmetry": "Bg", "relative_intensity": null, "raman_active": true, "kinetic_energy": "O 42%, Ca 40%"}, {"frequency_cm-1": 137, "symmetry": "Ag", "relative_intensity": null, "raman_active": true, "kinetic_energy": "Co 39%, Ca 29%, O 28%", "motion": "shifts CoO₄ groups"}, {"frequency_cm-1": 139, "symmetry": "Bg", "relative_intensity": null, "raman_active": true, "kinetic_energy": "O 47%, Co 44%", "motion": "shifts CoO₄ groups"}, {"frequency_cm-1": 165, "symmetry": "Bu (⊥ b)", "relative_intensity": 47, "raman_active": false, "kinetic_energy": "Ba 50%, O 27%, Co 21%"}, {"frequency_cm-1": 170, "symmetry": "Au (∥ b)", "relative_intensity": 0, "raman_active": false, "kinetic_energy": "O 89%", "motion": "turns CoO₄ groups"}, {"frequency_cm-1": 175, "symmetry": "Ag", "relative_intensity": null, "raman_active": true, "kinetic_energy": "Co 54%, O 30%", "motion": "shifts CoO₄ groups"}, {"frequency_cm-1": 178, "symmetry": "Bg", "relative_intensity": null, "raman_active": true, "kinetic_energy": "O 74%, Ca 21%", "motion": "turns CoO₄ groups"}, {"frequency_cm-1": 190, "symmetry": "Ag", "relative_intensity": null, "raman_active": true, "kinetic_energy": "O 62%, Ca 21%", "motion": "turns CoO₄ groups"}, {"frequency_cm-1": 202, "symmetry": "Bu (⊥ b)", "relative_intensity": 2, "raman_active": false, "kinetic_energy": "O 94%", "motion": "turns CoO₄ groups"}, {"frequency_cm-1": 221, "symmetry": "Au (∥ b)", "relative_intensity": 9, "raman_active": false, "kinetic_energy": "O 42%, Ca 30%, Co 27%"}, {"frequency_cm-1": 233, "symmetry": "Bu (⊥ b)", "relative_intensity": 4, "raman_active": false, "kinetic_energy": "Ca 62%, Co 21%"}, {"frequency_cm-1": 233, "symmetry": "Ag", "relative_intensity": null, "raman_active": true, "kinetic_energy": "Ca 60%, O 33%"}, {"frequency_cm-1": 244, "symmetry": "Bg", "relative_intensity": null, "raman_active": true, "kinetic_energy": "O 81%, Ca 18%"}, {"frequency_cm-1": 256, "symmetry": "Au (∥ b)", "relative_intensity": 12, "raman_active": false, "kinetic_energy": "O 81%, Co 19%", "motion": "bends CoO₄ groups"}, {"frequency_cm-1": 260, "symmetry": "Bu (⊥ b)", "relative_intensity": 78, "raman_active": false, "kinetic_energy": "Ca 73%, O 22%"}, {"frequency_cm-1": 268, "symmetry": "Ag", "relative_intensity": null, "raman_active": true, "kinetic_energy": "Ca 60%, O 30%"}, {"frequency_cm-1": 284, "symmetry": "Au (∥ b)", "relative_intensity": 24, "raman_active": false, "kinetic_energy": "O 93%", "motion": "bends CoO₄ groups"}, {"frequency_cm-1": 298, "symmetry": "Bg", "relative_intensity": null, "raman_active": true, "kinetic_energy": "O 79%", "motion": "bends CoO₄ groups"}, {"frequency_cm-1": 313, "symmetry": "Bu (⊥ b)", "relative_intensity": 17, "raman_active": false, "kinetic_energy": "O 72%, Co 17%", "motion": "bends CoO₄ groups"}, {"frequency_cm-1": 313, "symmetry": "Ag", "relative_intensity": null, "raman_active": true, "kinetic_energy": "O 93%", "motion": "bends CoO₄ groups"}, {"frequency_cm-1": 325, "symmetry": "Bg", "relative_intensity": null, "raman_active": true, "kinetic_energy": "O 90%", "motion": "bends CoO₄ groups"}, {"frequency_cm-1": 334, "symmetry": "Bu (⊥ b)", "relative_intensity": 14, "raman_active": false, "kinetic_energy": "O 72%, Co 27%", "motion": "bends CoO₄ groups"}, {"frequency_cm-1": 361, "symmetry": "Ag", "relative_intensity": null, "raman_active": true, "kinetic_energy": "O 86%", "motion": "bends CoO₄ groups"}, {"frequency_cm-1": 390, "symmetry": "Ag", "relative_intensity": null, "raman_active": true, "kinetic_energy": "O 83%", "motion": "bends CoO₄ groups"}, {"frequency_cm-1": 418, "symmetry": "Bu (⊥ b)", "relative_intensity": 17, "raman_active": false, "kinetic_energy": "O 87%", "motion": "bends CoO₄ groups"}, {"frequency_cm-1": 599, "symmetry": "Au (∥ b)", "relative_intensity": 71, "raman_active": false, "kinetic_energy": "O 77%, Co 23%", "motion": "stretches Co–O antisymmetrically"}, {"frequency_cm-1": 604, "symmetry": "Bg", "relative_intensity": null, "raman_active": true, "kinetic_energy": "O 76%, Co 24%", "motion": "stretches Co–O antisymmetrically"}, {"frequency_cm-1": 650, "symmetry": "Bu (⊥ b)", "relative_intensity": 100, "raman_active": false, "kinetic_energy": "O 77%, Co 23%", "motion": "stretches Co–O antisymmetrically"}, {"frequency_cm-1": 653, "symmetry": "Ag", "relative_intensity": null, "raman_active": true, "kinetic_energy": "O 75%, Co 25%", "motion": "stretches Co–O antisymmetrically"}, {"frequency_cm-1": 674, "symmetry": "Bu (⊥ b)", "relative_intensity": 33, "raman_active": false, "kinetic_energy": "O 87%", "motion": "stretches Co–O"}, {"frequency_cm-1": 675, "symmetry": "Ag", "relative_intensity": null, "raman_active": true, "kinetic_energy": "O 83%, Co 16%", "motion": "stretches Co–O"}, {"frequency_cm-1": 727, "symmetry": "Ag", "relative_intensity": null, "raman_active": true, "kinetic_energy": "O 91%", "motion": "stretches Co–O"}, {"frequency_cm-1": 744, "symmetry": "Bu (⊥ b)", "relative_intensity": 51, "raman_active": false, "kinetic_energy": "O 89%", "motion": "stretches Co–O"}]}}, "ground_state": {"method": "r²SCAN+U", "program": "dft", "energy_above_hull_meV_per_atom": 99, "magnetic_order": "antiferromagnetic"}, "notes_on_the_results": {"notes": ["No line or strength counts as a value, since the structure is unstable.", "The Born charges, as means over directions and each element's atoms, are 2.93 for Ba, 2.23 for Ca, 2.08 for Co and −1.81 for O. A line's dipole needn't follow from the mean Born charges, since their principal values run from 2.42 to 3.93 for Ba, from 1.55 to 2.88 for Ca and from −3.04 to −1.11 for O.", "An imaginary frequency means that in r²SCAN+U the crystal would distort along that vibration. Moving the atoms along the vibration at 41i cm⁻¹ would lower the space group to P2_1."]}, "run_times": {"this_property": ["r²SCAN+U finite-difference Γ-point phonons with their ground state (28 atoms, 40 k-points, spin-polarised): 16 min on 16 vCPUs (AMD EPYC).", "r²SCAN+U single point with Berry-phase polarisation, 43 runs (28 atoms, 4×4×4 k-mesh, spin-polarised): 22 s to 2.1 min each on 16 vCPUs, summing to 37 min.", "HSE06 single point (28 atoms, 12 k-points, spin-polarised): 48 s on 16 vCPUs (AMD EPYC).", "HSE06 DFPT permittivity and Born charges with their ground state (28 atoms, 12 k-points, further k-points of its own for the field's response, spin-polarised): 20 min on 32 vCPUs (Intel Xeon).", "Together these used 25 vCPU-hours."]}}